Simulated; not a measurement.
{"formula": "PbZrO3", "space_group": "Pbam", "property": "electric field gradients and quadrupole couplings", "method": {"name": "r²SCAN", "program": "dft", "known_error": "In our tests on 74 crystals, 83 quadrupole couplings of various elements lay typically 10% from the measured ones, and within 25% four times in five, though small ones can be far off."}, "notes": ["The gradients are for atoms at rest. Vzz is the tensor's principal value of largest size. A coupling is the size of eQVzz/h, for the isotope's tabulated quadrupole moment Q (Stone, IAEA, INDC(NDS)-0833, 2021). A site's number counts its element's sites in the structure's order.", "Spin–orbit coupling is left out, which can move the gradients at and beside Pb. In our tests it moved some heavy elements' by next to nothing, and Bi's in Bi₂Se₃ by over half.", "We haven't compared a gradient at Pb1 and Pb2 with measurement, so the known error doesn't cover it.", "The remaining notes are on the crystal's structure and ground state.", "The gap in r²SCAN is typically 20 to 30% too narrow, by our tests.", "With spin–orbit coupling a gap in r²SCAN is usually too narrow, so it needn't be nearer the real one than the gap without."], "caution": "Some of these results are doubtful; see the notes after them.", "values": {"sites": {"Pb1": {"Vzz_1e21_V_per_m2": -19.0, "asymmetry": 0.33}, "Pb2": {"Vzz_1e21_V_per_m2": -15.9, "asymmetry": 0.17}, "Zr": {"Vzz_1e21_V_per_m2": -2.87, "asymmetry": 0.62, "isotope": "91Zr", "quadrupole_coupling_size_MHz": 12.2, "highest_NQR_line_MHz": 3.44}, "O1": {"Vzz_1e21_V_per_m2": -1.58, "asymmetry": 0.49, "Vzz_axis": "at 15° to its shortest bond (to Zr)", "isotope": "17O", "quadrupole_coupling_size_MHz": 0.978, "highest_NQR_line_MHz": 0.281}, "O2": {"Vzz_1e21_V_per_m2": -1.58, "asymmetry": 0.06, "Vzz_axis": "towards a neighbouring Zr", "isotope": "17O", "quadrupole_coupling_size_MHz": 0.981, "highest_NQR_line_MHz": 0.294}, "O3": {"Vzz_1e21_V_per_m2": 1.64, "asymmetry": 0.52, "Vzz_axis": "along a", "isotope": "17O", "quadrupole_coupling_size_MHz": 1.02, "highest_NQR_line_MHz": 0.291}, "O4": {"Vzz_1e21_V_per_m2": 1.94, "asymmetry": 0.1, "Vzz_axis": "at 85° to its shortest bond (to Zr)", "isotope": "17O", "quadrupole_coupling_size_MHz": 1.2, "highest_NQR_line_MHz": 0.36}, "O5": {"Vzz_1e21_V_per_m2": 1.75, "asymmetry": 0.9, "Vzz_axis": "at 85° to its shortest bond (to Zr)", "isotope": "17O", "quadrupole_coupling_size_MHz": 1.08, "highest_NQR_line_MHz": 0.29}}}, "structure": {"cell": {"a": 5.915, "b": 11.827, "c": 8.219}, "sites": [["Pb", "4g", 0.2032, 0.1298, 0], ["Pb", "4h", 0.1942, 0.1237, 0.5], ["Zr", "8i", 0.2398, 0.376, 0.2504], ["O", "4e", 0, 0, 0.2966], ["O", "4f", 0, 0.5, 0.2691], ["O", "4g", 0.1987, 0.9036, 0], ["O", "4h", 0.2235, 0.8446, 0.5], ["O", "8i", 0.0326, 0.2383, 0.2201]], "relaxed_in": "r²SCAN", "starting_structure": "a measured one from the Crystallography Open Database"}, "ground_state": {"method": "r²SCAN", "program": "dft", "energy_above_hull_meV_per_atom": 34, "magnetic_order": "none"}, "notes_on_the_results": {"notes": ["By Löwdin's projections, O3's p orbital along the axis of Vzz holds 1.65 electrons, and the two across it 1.68 each on average; O4's p orbital along the axis of Vzz holds 1.65 electrons, and the two across it 1.68 each on average; O5's p orbital along the axis of Vzz holds 1.64 electrons, and the two across it 1.68 each on average. These counts move charge from anions to cations, so they compare only between sites with like neighbours, and to about 0.03 electron. So small an imbalance says little about the gradient.", "Where the asymmetry is near 1, Vzz's sign and axis say little.", "The remaining notes are on the crystal's structure and ground state.", "The ground state's band edges weren't searched for again with spin–orbit coupling, so its gap with that may be too wide."]}, "run_times": {"this_property": ["r²SCAN single point with electric field gradients (40 atoms, 80 k-points): 18 s on 16 vCPUs (AMD EPYC).", "r²SCAN single point (40 atoms, 80 k-points): 39 s on 16 vCPUs (AMD EPYC).", "Together these used 15 vCPU-minutes."]}}